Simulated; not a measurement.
{"formula": "NpSi2", "space_group": "I4_1/amd", "property": "electric field gradients and quadrupole couplings", "method": {"name": "r²SCAN", "program": "dft", "known_error": "In our tests on 74 crystals, none a known magnet or with a U, 83 quadrupole couplings lay typically 10% from the measured ones, but small ones can be far off, and in four salts with nearly degenerate d orbitals Fe's Mössbauer splittings were mostly 1.6 to 3 times too large."}, "notes": ["The gradients are for atoms at rest. Vzz is the tensor's principal value of largest size.", "Spin–orbit coupling is left out, which can move the gradients at and beside Np. In our tests it moved some heavy elements' by next to nothing, and Bi's in Bi₂Se₃ by over half.", "The gradients are those of the magnetic state, whose order, uneven filling of the orbitals or slight distortion can give a site a gradient or an asymmetry that the structure's symmetry forbids. Where it makes a site's atoms differ, the largest is given.", "The remaining notes are on the crystal's structure and ground state.", "A partly filled 5f shell has several states in r²SCAN, and a calculation can end in one that is up to 0.1 eV per atom above the lowest, with another gap and another ranking of the magnetic orders. In our tests, r²SCAN's volumes for metals with moments on uranium, plutonium or americium ran from 6% too small to 15% too large.", "The ground state's moments on neptunium are the spins alone, without the orbital moments that spin–orbit coupling brings. The real moments on neptunium, and their order, may be quite different, and in many such metals they vanish.", "DFT can miss strong correlation in the 5f bands of neptunium, so the real states at the Fermi level may be quite different.", "r²SCAN can give a metal moments that are too large, or that the real one lacks, and can choose the wrong order."], "caution": "The crystal's structure or ground state is in some doubt; see the notes after the results.", "values": {"sites": {"Np": {"Vzz_1e21_V_per_m2": null}, "Si": {"Vzz_1e21_V_per_m2": -2.51, "asymmetry": 0.14, "Vzz_axis": "at right angles to c"}}}, "structure": {"origin_choice": 2, "cell": {"a": 4.01, "c": 14.166}, "sites": [["Np", "4a", 0, 0.75, 0.125], ["Si", "8e", 0, 0.25, 0.2919]], "relaxed_in": "r²SCAN", "starting_structure": "a calculated one from the Materials Project"}, "ground_state": {"method": "r²SCAN", "program": "dft", "energy_above_hull_meV_per_atom": 0, "magnetic_order": "antiferromagnetic"}, "notes_on_the_results": {"notes": ["In 10²¹ V/m², Vzz comes out as +5.11 (asymmetry 0.05) at Np. That isn't given as a value, since the f shell may be partly filled, and this calculation can't be relied on for which of its orbitals are filled.", "Among the atoms of Si, Vzz lies along 2 different directions.", "By Löwdin's projections, Si's p orbital along the axis of Vzz holds 1.05 electrons, and the two across it 0.88 each on average. These counts move charge from anions to cations, so they compare only between sites with like neighbours, and to about 0.03 electron. In our tests an imbalance of under 0.2 electron followed the gradient poorly.", "The remaining notes are on the crystal's structure and ground state.", "In its magnetic order, a distortion strains the crystal by up to 0.4% and shifts atoms by up to 0.06 Å, which is averaged out in the structure that is given."]}, "run_times": {"this_property": ["r²SCAN single point with electric field gradients, 2 runs (12 atoms, spin-polarised): 86 s (420 k-points) and 3.4 min (840 k-points) on 16 vCPUs (AMD EPYC).", "r²SCAN single point (12 atoms, 420 k-points, spin-polarised): 99 s on 16 vCPUs (AMD EPYC).", "Together these used 1.7 vCPU-hours."]}}